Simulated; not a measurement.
{"formula": "C11H15N3O5", "space_group": "P2_1", "property": "orbital make-up of the electronic states", "method": {"name": "r²SCAN+rVV10, with Löwdin's projections of the states", "program": "our DFT code", "known_error": "In our tests on 61 crystals, our DFT code and VASP agreed within 0.05 eV on a centre and 1 point on a share nine times in ten, but another choice of orbitals often changes a share by 10 to 60% of itself, and typically moves a centre by 0.1 eV, or by 0.3 for an early metal's d and 0.7 for a metal's p."}, "notes": ["Our DFT code projects the states on free atoms' orbitals, made orthogonal by Löwdin's method, and our own script averages over energy, so counts and shares are approximate.", "A shell's centre is the mean energy of the middle 80% of its filled states, over all its element's atoms, and its marks are the means around their 10% and 90% points. Its count includes its share of the bonds, so a formally empty shell has one too.", "What a shell has below the lowest energy that is counted, as in the 2s bands of N, O and F, is left out, so its count can be short.", "Energies are from the valence-band top, and states are counted down to −12 eV. A shell may have gaps between its marks, so its centre is a mean and needn't be a level. Weight in a distant band can pull a mark far out, and the centre too.", "The shares of the highest filled and the lowest empty state are means over any states that are degenerate with them. Those within 0.3 eV can differ, since a flatter band nearby can outweigh that state.", "The rest of the states lies in shells that aren't named, such as most elements' outer s, or in no orbital, as between the atoms.", "The remaining notes are on the crystal's structure and ground state.", "In a crystal of molecules, the gap in r²SCAN+rVV10 was typically 35 to 45% narrower than by G₀W₀ in our tests."], "caution": "The crystal's structure or ground state is in some doubt; see the notes after the results.", "structure": {"cell": {"a": 7.991, "b": 7.254, "c": 10.659, "beta": 94.98}, "sites": [["C", "2a", 0.0472, 0, 0.3572], ["C", "2a", 0.024, 0.4633, 0.7745], ["C", "2a", 0.0972, 0.6512, 0.3557], ["C", "2a", 0.1121, 0.6568, 0.2142], ["C", "2a", 0.1471, 0.8347, 0.4156], ["C", "2a", 0.1383, 0.5557, 0.8571], ["C", "2a", 0.2078, 0.7394, 0.8401], ["C", "2a", 0.3326, 0.0706, 0.4077], ["C", "2a", 0.3704, 0.1218, 0.5453], ["C", "2a", 0.3986, 0.9654, 0.9226], ["C", "2a", 0.4627, 0.1401, 0.325], ["H", "2a", 0.067, 0.5299, 0.1691], ["H", "2a", 0.0354, 0.1274, 0.6291], ["H", "2a", 0.0554, 0.5385, 0.5869], ["H", "2a", 0.1348, 0.828, 0.5172], ["H", "2a", 0.1613, 0.392, 0.3833], ["H", "2a", 0.242, 0.6805, 0.1943], ["H", "2a", 0.2858, 0.0509, 0.6042], ["H", "2a", 0.3097, 0.0689, 0.95], ["H", "2a", 0.4289, 0.1003, 0.2273], ["H", "2a", 0.3579, 0.2703, 0.5568], ["H", "2a", 0.4706, 0.2898, 0.3317], ["H", "2a", 0.4296, 0.9916, 0.8267], ["H", "2a", 0.4147, 0.5833, 0.6425], ["H", "2a", 0.4996, 0.0846, 0.5759], ["H", "2a", 0.512, 0.964, 0.9865], ["O", "2a", 0.1688, 0.145, 0.3617], ["O", "2a", 0.1623, 0.8388, 0.7513], ["O", "2a", 0.2008, 0.513, 0.4135], ["O", "2a", 0.3143, 0.8781, 0.3913], ["O", "2a", 0.3253, 0.7843, 0.9314], ["N", "2a", -0.0066, 0.3069, 0.836], ["N", "2a", 0.0832, 0.2995, 0.9493], ["N", "2a", 0.171, 0.4503, 0.9616]], "relaxed_in": "r²SCAN+rVV10", "starting_structure": "a measured one from the Crystallography Open Database"}, "values": {"filled_shells": {"C 2p": {"electrons_per_atom": 2.7, "centre_eV": -4.73, "lower_mark_eV": -9.0, "upper_mark_eV": -1.3}, "H 1s": {"electrons_per_atom": 0.7, "centre_eV": -4.69, "lower_mark_eV": -10.0, "upper_mark_eV": -1.7}, "O 2p": {"electrons_per_atom": 4.5, "centre_eV": -3.22, "lower_mark_eV": -7.7, "upper_mark_eV": -0.3}, "N 2p": {"electrons_per_atom": 3.1, "centre_eV": -3.79, "lower_mark_eV": -9.5, "upper_mark_eV": -0.4}}, "shares_within_0.3_eV_of_the_valence_band_top_percent": {"O 2p": 48, "C 2p": 26, "N 2p": 16, "H 1s": 5, "the rest": 5}, "shares_within_0.3_eV_of_the_conduction_band_bottom_percent": {"C 2p": 52, "O 2p": 24, "N 2p": 17, "H 1s": 2, "the rest": 4}, "shares_of_the_highest_filled_state_percent": {"O 2p": 52, "C 2p": 26, "N 2p": 12, "H 1s": 5, "the rest": 5}, "shares_of_the_lowest_empty_state_percent": {"C 2p": 51, "O 2p": 24, "N 2p": 18, "H 1s": 2, "the rest": 5}}, "ground_state": {"method": "r²SCAN+rVV10", "program": "our DFT code", "energy_above_hull_meV_per_atom": 264, "magnetic_order": "none"}, "notes_on_the_results": {"notes": ["The remaining notes are on the crystal's structure and ground state.", "The crystal's relaxation moved far from the starting structure.", "Its volume ends 5% smaller than in the measured structure from which it began. The calculation leaves out thermal and zero-point expansion."]}, "run_times": {"this_property": ["Our DFT code, r²SCAN+rVV10 single point with density of states (68 atoms, 48 k-points, 336-point k-mesh for the density of states): 4.1 min on 16 vCPUs (Intel Xeon)."]}}